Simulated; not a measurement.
{"formula": "GeSi64", "space_group": "P-43m", "property": "shifts of the vibrations at Γ with pressure", "method": {"name": "harmonic modes at Γ, from force constants by perturbation theory in r²SCAN, in cells with 2% less and more volume, with the shape and atoms relaxed", "program": "The DFT code, with our own scripts for the modes and their slopes", "known_error": "In our only test on a metal, Sb, the slope was nearly twice the measured one, while in 14 insulators without moments, half of 62 measured slopes, all under 10 cm⁻¹ per GPa, were met within 0.4."}, "notes": ["A Grüneisen parameter is −d ln ν/d ln V, and a slope is that times the frequency over the bulk modulus, both at zero pressure and 0 K.", "In our tests, two codes' Grüneisen parameters differed by up to 0.15 for lines above 170 cm⁻¹, and mostly by up to 0.4 for those from 90 to 150, and none under 90 was compared. For a line near 90 cm⁻¹ that pressure softens fast, they were −5.9 and −4.4.", "In our tests on 20 non-magnetic metals in r²SCAN, 1.5 times the k-points along each axis changed the highest line's Grüneisen parameter by 3% or less in 18, and by 10 and 14% in the other two.", "The k-points can move a metal's low modes far: in our tests a denser mesh raised one by half in one metal, and made a large imaginary one real in another."], "caution": "Some of these results are doubtful; see the notes after them.", "values": {"highest_mode_slope_cm-1_per_GPa": 5.6, "highest_mode_gruneisen_parameter": 1.06, "least_gruneisen_parameter_of_modes_from_50_cm-1": -1.5, "modes": [{"frequency_cm-1": 60, "symmetry": "T2", "allowed_in": "Raman and infrared", "gruneisen_parameter": 3.5, "slope_cm-1_per_GPa": 2.2, "kinetic_energy_and_motion": "Ge 75%, Si 25%"}, {"frequency_cm-1": 115, "symmetry": "T1", "allowed_in": "neither Raman nor infrared", "gruneisen_parameter": -1.4, "slope_cm-1_per_GPa": -1.6, "kinetic_energy_and_motion": "Si 100%"}, {"frequency_cm-1": 117, "symmetry": "E", "allowed_in": "Raman", "gruneisen_parameter": -0.4, "slope_cm-1_per_GPa": -0.5, "kinetic_energy_and_motion": "Si 100%"}, {"frequency_cm-1": 117, "symmetry": "T2", "allowed_in": "Raman and infrared", "gruneisen_parameter": -1.2, "slope_cm-1_per_GPa": -1.4, "kinetic_energy_and_motion": "Si 100%"}, {"frequency_cm-1": 129, "symmetry": "T1", "allowed_in": "neither Raman nor infrared", "gruneisen_parameter": -0.6, "slope_cm-1_per_GPa": -0.8, "kinetic_energy_and_motion": "Si 100%"}, {"frequency_cm-1": 130, "symmetry": "T1", "allowed_in": "neither Raman nor infrared", "gruneisen_parameter": -0.6, "slope_cm-1_per_GPa": -0.8, "kinetic_energy_and_motion": "Si 100%"}, {"frequency_cm-1": 131, "symmetry": "T2", "allowed_in": "Raman and infrared", "gruneisen_parameter": -0.5, "slope_cm-1_per_GPa": -0.6, "kinetic_energy_and_motion": "Si 100%"}, {"frequency_cm-1": 135, "symmetry": "T2", "allowed_in": "Raman and infrared", "gruneisen_parameter": -0.6, "slope_cm-1_per_GPa": -0.8, "kinetic_energy_and_motion": "Si 99%"}, {"frequency_cm-1": 140, "symmetry": "T1", "allowed_in": "neither Raman nor infrared", "gruneisen_parameter": -0.6, "slope_cm-1_per_GPa": -0.9, "kinetic_energy_and_motion": "Si 100%"}, {"frequency_cm-1": 142, "symmetry": "A2", "allowed_in": "neither Raman nor infrared", "gruneisen_parameter": -0.7, "slope_cm-1_per_GPa": -1.0, "kinetic_energy_and_motion": "Si 100%"}, {"frequency_cm-1": 143, "symmetry": "T1", "allowed_in": "neither Raman nor infrared", "gruneisen_parameter": -0.6, "slope_cm-1_per_GPa": -0.9, "kinetic_energy_and_motion": "Si 100%"}, {"frequency_cm-1": 144, "symmetry": "E", "allowed_in": "Raman", "gruneisen_parameter": 0.2, "slope_cm-1_per_GPa": 0.3, "kinetic_energy_and_motion": "Si 100%"}, {"frequency_cm-1": 149, "symmetry": "T2", "allowed_in": "Raman and infrared", "gruneisen_parameter": -0.9, "slope_cm-1_per_GPa": -1.4, "kinetic_energy_and_motion": "Si 97%"}, {"frequency_cm-1": 154, "symmetry": "T1", "allowed_in": "neither Raman nor infrared", "gruneisen_parameter": -1.5, "slope_cm-1_per_GPa": -2.5, "kinetic_energy_and_motion": "Si 100%"}, {"frequency_cm-1": 169, "symmetry": "T2", "allowed_in": "Raman and infrared", "gruneisen_parameter": -0.4, "slope_cm-1_per_GPa": -0.8, "kinetic_energy_and_motion": "Si 94%"}, {"frequency_cm-1": 193, "symmetry": "T1", "allowed_in": "neither Raman nor infrared", "gruneisen_parameter": -0.25, "slope_cm-1_per_GPa": -0.5, "kinetic_energy_and_motion": "Si 100%"}, {"frequency_cm-1": 197, "symmetry": "A1", "allowed_in": "Raman", "gruneisen_parameter": 0.39, "slope_cm-1_per_GPa": 0.8, "kinetic_energy_and_motion": "Si 100%"}, {"frequency_cm-1": 198, "symmetry": "E", "allowed_in": "Raman", "gruneisen_parameter": -0.11, "slope_cm-1_per_GPa": -0.2, "kinetic_energy_and_motion": "Si 100%"}, {"frequency_cm-1": 198, "symmetry": "T2", "allowed_in": "Raman and infrared", "gruneisen_parameter": -0.04, "slope_cm-1_per_GPa": -0.1, "kinetic_energy_and_motion": "Si 100%"}, {"frequency_cm-1": 200, "symmetry": "T2", "allowed_in": "Raman and infrared", "gruneisen_parameter": -0.12, "slope_cm-1_per_GPa": -0.2, "kinetic_energy_and_motion": "Si 99%"}, {"frequency_cm-1": 204, "symmetry": "A1", "allowed_in": "Raman", "gruneisen_parameter": -0.29, "slope_cm-1_per_GPa": -0.6, "kinetic_energy_and_motion": "Si 100%"}, {"frequency_cm-1": 205, "symmetry": "T1", "allowed_in": "neither Raman nor infrared", "gruneisen_parameter": -0.4, "slope_cm-1_per_GPa": -0.9, "kinetic_energy_and_motion": "Si 100%"}, {"frequency_cm-1": 206, "symmetry": "T1", "allowed_in": "neither Raman nor infrared", "gruneisen_parameter": -0.46, "slope_cm-1_per_GPa": -1.0, "kinetic_energy_and_motion": "Si 100%"}, {"frequency_cm-1": 207, "symmetry": "E", "allowed_in": "Raman", "gruneisen_parameter": -0.33, "slope_cm-1_per_GPa": -0.7, "kinetic_energy_and_motion": "Si 100%"}, {"frequency_cm-1": 212, "symmetry": "T2", "allowed_in": "Raman and infrared", "gruneisen_parameter": -0.09, "slope_cm-1_per_GPa": -0.2, "kinetic_energy_and_motion": "Si 97%"}, {"frequency_cm-1": 228, "symmetry": "T2", "allowed_in": "Raman and infrared", "gruneisen_parameter": 1.09, "slope_cm-1_per_GPa": 2.6, "kinetic_energy_and_motion": "Si 99%"}, {"frequency_cm-1": 231, "symmetry": "E", "allowed_in": "Raman", "gruneisen_parameter": 1.25, "slope_cm-1_per_GPa": 3.0, "kinetic_energy_and_motion": "Si 100%"}, {"frequency_cm-1": 239, "symmetry": "A1", "allowed_in": "Raman", "gruneisen_parameter": 1.07, "slope_cm-1_per_GPa": 2.7, "kinetic_energy_and_motion": "Si 100%"}, {"frequency_cm-1": 271, "symmetry": "E", "allowed_in": "Raman", "gruneisen_parameter": 1.12, "slope_cm-1_per_GPa": 3.2, "kinetic_energy_and_motion": "Si 100%"}, {"frequency_cm-1": 275, "symmetry": "T2", "allowed_in": "Raman and infrared", "gruneisen_parameter": 1.01, "slope_cm-1_per_GPa": 2.9, "kinetic_energy_and_motion": "Si 98%"}, {"frequency_cm-1": 276, "symmetry": "A1", "allowed_in": "Raman", "gruneisen_parameter": 0.95, "slope_cm-1_per_GPa": 2.7, "kinetic_energy_and_motion": "Si 100%"}, {"frequency_cm-1": 281, "symmetry": "T1", "allowed_in": "neither Raman nor infrared", "gruneisen_parameter": 1.01, "slope_cm-1_per_GPa": 3.0, "kinetic_energy_and_motion": "Si 100%"}, {"frequency_cm-1": 283, "symmetry": "T2", "allowed_in": "Raman and infrared", "gruneisen_parameter": 1.08, "slope_cm-1_per_GPa": 3.2, "kinetic_energy_and_motion": "Si 99%"}, {"frequency_cm-1": 328, "symmetry": "E", "allowed_in": "Raman", "gruneisen_parameter": 1.19, "slope_cm-1_per_GPa": 4.1, "kinetic_energy_and_motion": "Si 100%"}, {"frequency_cm-1": 332, "symmetry": "T2", "allowed_in": "Raman and infrared", "gruneisen_parameter": 1.23, "slope_cm-1_per_GPa": 4.3, "kinetic_energy_and_motion": "Si 100%"}, {"frequency_cm-1": 351, "symmetry": "T2", "allowed_in": "Raman and infrared", "gruneisen_parameter": 1.14, "slope_cm-1_per_GPa": 4.2, "kinetic_energy_and_motion": "Si 99%"}, {"frequency_cm-1": 353, "symmetry": "A2", "allowed_in": "neither Raman nor infrared", "gruneisen_parameter": 1.19, "slope_cm-1_per_GPa": 4.4, "kinetic_energy_and_motion": "Si 100%"}, {"frequency_cm-1": 353, "symmetry": "T1", "allowed_in": "neither Raman nor infrared", "gruneisen_parameter": 1.2, "slope_cm-1_per_GPa": 4.5, "kinetic_energy_and_motion": "Si 100%"}, {"frequency_cm-1": 365, "symmetry": "A1", "allowed_in": "Raman", "gruneisen_parameter": 0.54, "slope_cm-1_per_GPa": 2.1, "kinetic_energy_and_motion": "Si 100%"}, {"frequency_cm-1": 365, "symmetry": "T2", "allowed_in": "Raman and infrared", "gruneisen_parameter": 0.53, "slope_cm-1_per_GPa": 2.0, "kinetic_energy_and_motion": "Si 100%"}, {"frequency_cm-1": 373, "symmetry": "T1", "allowed_in": "neither Raman nor infrared", "gruneisen_parameter": 1.44, "slope_cm-1_per_GPa": 5.6, "kinetic_energy_and_motion": "Si 100%; stretches Si–Si"}, {"frequency_cm-1": 378, "symmetry": "T2", "allowed_in": "Raman and infrared", "gruneisen_parameter": 1.32, "slope_cm-1_per_GPa": 5.2, "kinetic_energy_and_motion": "Si 100%; stretches Si–Si"}, {"frequency_cm-1": 386, "symmetry": "E", "allowed_in": "Raman", "gruneisen_parameter": 1.13, "slope_cm-1_per_GPa": 4.6, "kinetic_energy_and_motion": "Si 100%"}, {"frequency_cm-1": 394, "symmetry": "T2", "allowed_in": "Raman and infrared", "gruneisen_parameter": 1.1, "slope_cm-1_per_GPa": 4.6, "kinetic_energy_and_motion": "Si 100%"}, {"frequency_cm-1": 399, "symmetry": "A1", "allowed_in": "Raman", "gruneisen_parameter": 1.32, "slope_cm-1_per_GPa": 5.5, "kinetic_energy_and_motion": "Si 100%"}, {"frequency_cm-1": 405, "symmetry": "A1", "allowed_in": "Raman", "gruneisen_parameter": 1.44, "slope_cm-1_per_GPa": 6.1, "kinetic_energy_and_motion": "Si 100%; stretches Si–Si"}, {"frequency_cm-1": 411, "symmetry": "T2", "allowed_in": "Raman and infrared", "gruneisen_parameter": 1.5, "slope_cm-1_per_GPa": 6.5, "kinetic_energy_and_motion": "Si 100%; stretches Si–Si"}, {"frequency_cm-1": 414, "symmetry": "E", "allowed_in": "Raman", "gruneisen_parameter": 1.21, "slope_cm-1_per_GPa": 5.2, "kinetic_energy_and_motion": "Si 100%; stretches Si–Si"}, {"frequency_cm-1": 417, "symmetry": "A1", "allowed_in": "Raman", "gruneisen_parameter": 1.41, "slope_cm-1_per_GPa": 6.2, "kinetic_energy_and_motion": "Si 100%; stretches Si–Si"}, {"frequency_cm-1": 421, "symmetry": "T2", "allowed_in": "Raman and infrared", "gruneisen_parameter": 1.25, "slope_cm-1_per_GPa": 5.5, "kinetic_energy_and_motion": "Si 100%; stretches Si–Si"}, {"frequency_cm-1": 422, "symmetry": "T1", "allowed_in": "neither Raman nor infrared", "gruneisen_parameter": 1.26, "slope_cm-1_per_GPa": 5.6, "kinetic_energy_and_motion": "Si 100%; stretches Si–Si"}, {"frequency_cm-1": 439, "symmetry": "T2", "allowed_in": "Raman and infrared", "gruneisen_parameter": 1.42, "slope_cm-1_per_GPa": 6.5, "kinetic_energy_and_motion": "Si 100%; stretches Si–Si"}, {"frequency_cm-1": 444, "symmetry": "E", "allowed_in": "Raman", "gruneisen_parameter": 1.34, "slope_cm-1_per_GPa": 6.2, "kinetic_energy_and_motion": "Si 100%; stretches Si–Si"}, {"frequency_cm-1": 455, "symmetry": "T1", "allowed_in": "neither Raman nor infrared", "gruneisen_parameter": 1.52, "slope_cm-1_per_GPa": 7.3, "kinetic_energy_and_motion": "Si 100%; stretches Si–Si"}, {"frequency_cm-1": 457, "symmetry": "T2", "allowed_in": "Raman and infrared", "gruneisen_parameter": 1.54, "slope_cm-1_per_GPa": 7.4, "kinetic_energy_and_motion": "Si 100%; stretches Si–Si"}, {"frequency_cm-1": 458, "symmetry": "A1", "allowed_in": "Raman", "gruneisen_parameter": 1.65, "slope_cm-1_per_GPa": 7.9, "kinetic_energy_and_motion": "Si 100%; stretches Si–Si"}, {"frequency_cm-1": 460, "symmetry": "T1", "allowed_in": "neither Raman nor infrared", "gruneisen_parameter": 1.52, "slope_cm-1_per_GPa": 7.3, "kinetic_energy_and_motion": "Si 100%; stretches Si–Si"}, {"frequency_cm-1": 463, "symmetry": "T2", "allowed_in": "Raman and infrared", "gruneisen_parameter": 1.54, "slope_cm-1_per_GPa": 7.5, "kinetic_energy_and_motion": "Si 99%; stretches Si–Si"}, {"frequency_cm-1": 466, "symmetry": "E", "allowed_in": "Raman", "gruneisen_parameter": 1.47, "slope_cm-1_per_GPa": 7.2, "kinetic_energy_and_motion": "Si 100%; stretches Si–Si"}, {"frequency_cm-1": 467, "symmetry": "T1", "allowed_in": "neither Raman nor infrared", "gruneisen_parameter": 1.4, "slope_cm-1_per_GPa": 6.9, "kinetic_energy_and_motion": "Si 100%; stretches Si–Si"}, {"frequency_cm-1": 471, "symmetry": "T1", "allowed_in": "neither Raman nor infrared", "gruneisen_parameter": 1.3, "slope_cm-1_per_GPa": 6.5, "kinetic_energy_and_motion": "Si 100%; stretches Si–Si"}, {"frequency_cm-1": 472, "symmetry": "T2", "allowed_in": "Raman and infrared", "gruneisen_parameter": 1.31, "slope_cm-1_per_GPa": 6.5, "kinetic_energy_and_motion": "Si 100%; stretches Si–Si"}, {"frequency_cm-1": 473, "symmetry": "A2", "allowed_in": "neither Raman nor infrared", "gruneisen_parameter": 1.31, "slope_cm-1_per_GPa": 6.5, "kinetic_energy_and_motion": "Si 100%; stretches Si–Si"}, {"frequency_cm-1": 473, "symmetry": "T1", "allowed_in": "neither Raman nor infrared", "gruneisen_parameter": 1.28, "slope_cm-1_per_GPa": 6.4, "kinetic_energy_and_motion": "Si 100%; stretches Si–Si"}, {"frequency_cm-1": 474, "symmetry": "T2", "allowed_in": "Raman and infrared", "gruneisen_parameter": 1.34, "slope_cm-1_per_GPa": 6.7, "kinetic_energy_and_motion": "Si 99%; stretches Si–Si"}, {"frequency_cm-1": 476, "symmetry": "A1", "allowed_in": "Raman", "gruneisen_parameter": 1.17, "slope_cm-1_per_GPa": 5.8, "kinetic_energy_and_motion": "Si 100%; stretches Si–Si"}, {"frequency_cm-1": 476, "symmetry": "T1", "allowed_in": "neither Raman nor infrared", "gruneisen_parameter": 1.31, "slope_cm-1_per_GPa": 6.5, "kinetic_energy_and_motion": "Si 100%; stretches Si–Si"}, {"frequency_cm-1": 481, "symmetry": "A1", "allowed_in": "Raman", "gruneisen_parameter": 1.23, "slope_cm-1_per_GPa": 6.2, "kinetic_energy_and_motion": "Si 100%; stretches Si–Si"}, {"frequency_cm-1": 482, "symmetry": "T2", "allowed_in": "Raman and infrared", "gruneisen_parameter": 1.27, "slope_cm-1_per_GPa": 6.4, "kinetic_energy_and_motion": "Si 100%; stretches Si–Si"}, {"frequency_cm-1": 482, "symmetry": "E", "allowed_in": "Raman", "gruneisen_parameter": 1.27, "slope_cm-1_per_GPa": 6.4, "kinetic_energy_and_motion": "Si 100%; stretches Si–Si"}, {"frequency_cm-1": 484, "symmetry": "T2", "allowed_in": "Raman and infrared", "gruneisen_parameter": 1.12, "slope_cm-1_per_GPa": 5.7, "kinetic_energy_and_motion": "Si 100%; stretches Si–Si"}, {"frequency_cm-1": 484, "symmetry": "T1", "allowed_in": "neither Raman nor infrared", "gruneisen_parameter": 1.34, "slope_cm-1_per_GPa": 6.8, "kinetic_energy_and_motion": "Si 100%; stretches Si–Si"}, {"frequency_cm-1": 485, "symmetry": "T2", "allowed_in": "Raman and infrared", "gruneisen_parameter": 1.35, "slope_cm-1_per_GPa": 6.9, "kinetic_energy_and_motion": "Si 100%; stretches Si–Si"}, {"frequency_cm-1": 486, "symmetry": "T1", "allowed_in": "neither Raman nor infrared", "gruneisen_parameter": 1.25, "slope_cm-1_per_GPa": 6.4, "kinetic_energy_and_motion": "Si 100%; stretches Si–Si"}, {"frequency_cm-1": 487, "symmetry": "E", "allowed_in": "Raman", "gruneisen_parameter": 1.18, "slope_cm-1_per_GPa": 6.0, "kinetic_energy_and_motion": "Si 100%; stretches Si–Si"}, {"frequency_cm-1": 489, "symmetry": "E", "allowed_in": "Raman", "gruneisen_parameter": 1.29, "slope_cm-1_per_GPa": 6.6, "kinetic_energy_and_motion": "Si 100%; stretches Si–Si"}, {"frequency_cm-1": 489, "symmetry": "T2", "allowed_in": "Raman and infrared", "gruneisen_parameter": 1.27, "slope_cm-1_per_GPa": 6.5, "kinetic_energy_and_motion": "Si 100%; stretches Si–Si"}, {"frequency_cm-1": 503, "symmetry": "T2", "allowed_in": "Raman and infrared", "gruneisen_parameter": 1.06, "slope_cm-1_per_GPa": 5.6, "kinetic_energy_and_motion": "Si 100%; stretches Si–Si"}], "bulk_modulus_GPa": 95}, "structure": {"cell": {"a": 10.92}, "sites": [["Ge", "1a", 0, 0, 0], ["Si", "4e", 0.1324, 0.1324, 0.1324], ["Si", "4e", 0.2563, 0.2563, 0.2563], ["Si", "4e", 0.6249, 0.6249, 0.6249], ["Si", "4e", 0.7496, 0.7496, 0.7496], ["Si", "6f", 0.2546, 0, 0], ["Si", "6g", 0.2504, 0.5, 0.5], ["Si", "12h", 0.2504, 0.5, 0], ["Si", "12i", 0.1264, 0.1264, 0.6239], ["Si", "12i", 0.3765, 0.3765, 0.1245]], "relaxed_in": "r²SCAN", "starting_structure": "a calculated one from the Open Quantum Materials Database"}, "ground_state": {"method": "r²SCAN", "program": "dft", "energy_above_hull_meV_per_atom": 70, "magnetic_order": "none"}, "notes_on_the_results": {"notes": ["If it's really a metal, free electrons largely hide the infrared lines.", "A separate calculation of its harmonic spectrum, by frozen waves, found no imaginary mode at its own wavevectors.", "The remaining notes are on the crystal's structure and ground state.", "The ground state's Fermi level lies about 0.3 eV above a gap of about 0.8 eV, with 2 electrons between them for every 65 atoms."]}, "run_times": {"this_property": ["r²SCAN relaxation in a fixed cell, 3 runs (65 atoms, 5×5×5 k-mesh, 3 steps): 34 s to 1.7 min each on 16 vCPUs, summing to 3.3 min.", "r²SCAN DFPT Γ-point phonons with their ground state, 3 runs (65 atoms, 5×5×5 k-mesh): 66 min to 3.0 h each on 32 vCPUs, summing to 6.3 h.", "Together these used 203 vCPU-hours."]}}